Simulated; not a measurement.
{"formula": "Na2Sc(CO3)(PO4)", "space_group": "P2_1/m", "property": "orbital make-up of the electronic states", "method": {"name": "r²SCAN, with Löwdin's projections of the states", "program": "our DFT code", "known_error": "In our tests on 61 crystals, our DFT code and VASP agreed within 0.05 eV on a centre and 1 point on a share nine times in ten, but another choice of orbitals often changes a share by 10 to 60% of itself, and typically moves a centre by 0.1 eV, or by 0.3 for an early metal's d and 0.7 for a metal's p."}, "notes": ["Our DFT code projects the states on free atoms' orbitals, made orthogonal by Löwdin's method, and our own script averages over energy, so counts and shares are approximate.", "A shell's centre is the mean energy of the middle 80% of its filled states, over all its element's atoms, and its marks are the means around their 10% and 90% points. Its count includes its share of the bonds, so a formally empty shell has one too.", "What a shell has below the lowest energy that is counted, as in the 2s bands of N, O and F, is left out, so its count can be short.", "Energies are from the valence-band top, and states are counted down to −12 eV. A shell may have gaps between its marks, so its centre is a mean and needn't be a level. Weight in a distant band can pull a mark far out, and the centre too.", "The shares of the highest filled and the lowest empty state are means over any states that are degenerate with them. Those within 0.3 eV can differ, since a flatter band nearby can outweigh that state.", "The rest of the states lies in shells that aren't named, such as most elements' outer s, or in no orbital, as between the atoms. Most metals' empty p shells aren't projected on, so their neighbours' counts and shares take in part of that weight.", "The d shell of Sc is wide enough to take in part of the neighbours' states, so its weight in the filled states can be too high.", "The remaining notes are on the crystal's structure and ground state.", "The gap in r²SCAN is typically 20 to 30% too narrow, by our tests."], "values": {"filled_shells": {"Sc 3d": {"electrons_per_atom": 1.1, "centre_eV": -3.41, "lower_mark_eV": -6.4, "upper_mark_eV": -0.9}, "C 2p": {"electrons_per_atom": 1.4, "centre_eV": -5.44, "lower_mark_eV": -6.0, "upper_mark_eV": -4.8}, "P 3p": {"electrons_per_atom": 1.0, "centre_eV": -5.25, "lower_mark_eV": -5.8, "upper_mark_eV": -3.4}, "O 2p": {"electrons_per_atom": 4.9, "centre_eV": -2.81, "lower_mark_eV": -6.2, "upper_mark_eV": -0.6}}, "shares_within_0.3_eV_of_the_valence_band_top_percent": {"O 2p": 95, "Sc 3d": 3, "the rest": 2}, "shares_within_0.3_eV_of_the_conduction_band_bottom_percent": {"Sc 3d": 87, "O 2p": 6, "P 3p": 1, "C 2p": 1, "the rest": 4}, "shares_of_the_highest_filled_state_percent": {"O 2p": 96, "Sc 3d": 2, "the rest": 1}, "shares_of_the_lowest_empty_state_percent": {"Sc 3d": 89, "O 2p": 4, "P 3p": 2, "the rest": 5}}, "structure": {"cell": {"a": 5.217, "b": 6.675, "c": 9.025, "beta": 90.19}, "sites": [["Na", "4f", 0.2407, 0.0033, 0.2798], ["Sc", "2e", 0.2108, 0.25, 0.8612], ["C", "2e", 0.2691, 0.25, 0.5795], ["P", "2e", 0.7095, 0.25, 0.0751], ["O", "2e", 0.0434, 0.25, 0.6402], ["O", "2e", 0.306, 0.25, 0.4432], ["O", "2e", 0.4123, 0.25, 0.0629], ["O", "2e", 0.4582, 0.25, 0.6762], ["O", "2e", 0.8207, 0.25, 0.916], ["O", "4f", 0.1998, 0.5617, 0.8435]], "relaxed_in": "r²SCAN", "starting_structure": "a calculated one from the Materials Project"}, "ground_state": {"method": "r²SCAN", "program": "our DFT code", "energy_above_hull_meV_per_atom": 20, "magnetic_order": "none"}, "run_times": {"this_property": ["Our DFT code, r²SCAN single point with density of states (24 atoms, 60 k-points, 594-point k-mesh for the density of states): 69 s on 16 vCPUs (Intel Xeon)."]}}